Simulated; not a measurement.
{"formula": "Pd8Bi2Te", "space_group": "C2/m", "property": "orbital make-up of the electronic states", "method": {"name": "r²SCAN, with Löwdin's projections of the states", "program": "our DFT code", "known_error": "In our tests on 61 crystals, our DFT code and VASP agreed within 0.05 eV on a centre and 1 point on a share nine times in ten, but another choice of orbitals often changes a share by 10 to 60% of itself, and typically moves a centre by 0.1 eV, or by 0.3 for an early metal's d and 0.7 for a metal's p."}, "notes": ["Our DFT code projects the states on free atoms' orbitals, made orthogonal by Löwdin's method, and our own script averages over energy, so counts and shares are approximate.", "A shell's centre is the mean energy of the middle 80% of its filled states, over all its element's atoms, and its marks are the means around their 10% and 90% points. Its count includes its share of the bonds, so a formally empty shell has one too.", "Energies are from the Fermi level, and states are counted down to −12 eV, or −17 for Bi 6s, Bi 6p, Te 5s and Te 5p. A shell may have gaps between its marks, so its centre is a mean and needn't be a level. Weight in a distant band can pull a mark far out, and the centre too.", "Densities of states are of both spins, and are converged to about 5%, except beside narrow peaks and in dips. Those at the Fermi level are averaged over about 0.1 eV, so beside a steep edge they take in its tail.", "The rest of the states lies in shells that aren't named, such as most elements' outer s, or in no orbital, as between the atoms. Most metals' empty p shells aren't projected on, so their neighbours' counts and shares take in part of that weight.", "These states are calculated without spin–orbit coupling, which would split Bi 6p and Te 5p."], "values": {"filled_shells": {"Pd 4d": {"electrons_per_atom": 9.4, "centre_eV": -2.71, "lower_mark_eV": -4.6, "upper_mark_eV": -1.1}, "Bi 6s": {"electrons_per_atom": 1.7, "centre_eV": -11.24, "lower_mark_eV": -12.4, "upper_mark_eV": -3.4}, "Bi 6p": {"electrons_per_atom": 3.1, "centre_eV": -3.97, "lower_mark_eV": -5.9, "upper_mark_eV": -0.7}, "Te 5s": {"electrons_per_atom": 1.7, "centre_eV": -12.66, "lower_mark_eV": -13.4, "upper_mark_eV": -4.4}, "Te 5p": {"electrons_per_atom": 3.9, "centre_eV": -5.29, "lower_mark_eV": -6.5, "upper_mark_eV": -1.1}}, "states_at_the_fermi_level_per_eV_per_atom": 0.37, "mean_states_per_eV_per_atom_in_ranges_from_the_fermi_level": {"−1.5 to 0 eV": 0.99, "−0.3 to 0 eV": 0.48, "0 to 0.3 eV": 0.36, "0 to 1.5 eV": 0.38}, "shares_at_the_fermi_level_percent": {"Pd 4d": 53, "Bi 6p": 19, "Te 5p": 10, "Bi 6s": 3, "Te 5s": 2, "the rest": 13}, "states_at_the_fermi_level_per_eV_per_atom_of_its_element": {"Pd 4d": 0.27, "Bi 6s": 0.058, "Bi 6p": 0.37, "Te 5s": 0.078, "Te 5p": 0.41}}, "structure": {"cell": {"a": 15.115, "b": 4.386, "c": 6.038, "beta": 103.43}, "sites": [["Pd", "4i", 0.0853, 0, 0.4402], ["Pd", "4i", 0.1657, 0, 0.9191], ["Pd", "4i", 0.3402, 0, 0.7943], ["Pd", "4i", 0.473, 0, 0.2508], ["Bi", "4i", 0.3, 0, 0.3298], ["Te", "2a", 0, 0, 0]], "relaxed_in": "r²SCAN", "starting_structure": "a calculated one from the Alexandria database"}, "ground_state": {"method": "r²SCAN", "program": "our DFT code", "energy_above_hull_meV_per_atom": 33, "magnetic_order": "none"}, "notes_on_the_results": {"notes": ["Within 1.5 eV of the Fermi level the density of states, per eV and atom and averaged over about 0.1 eV, is highest (1.93) at −1.45 eV. Within 1.5 eV of the Fermi level it is lowest (0.29) at the upper end of that range."]}, "run_times": {"this_property": ["Our DFT code, r²SCAN single point with density of states (11 atoms, 486 k-points, 2,816-point k-mesh for the density of states): 1.8 min on 16 vCPUs (AMD EPYC)."]}}